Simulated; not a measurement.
{"material": "amorphous As₁₃Se₅₆S₃₁", "nominal_atomic_percent": {"As": 13.0, "S": 31.0, "Se": 56.0}, "how_its_cells_were_made": "A learned potential (a NEP) cooled 6 melts of about 100 atoms (starting temperature 1200 K) at 0.7 K/ps, under 0.3 GPa, and another, PET-MAD, annealed them. VASP, in r²SCAN+rVV10 without spin, then relaxed each glass's atoms and volume at 0 K. The melts were cooled under a load, which was chosen to bring six trial glasses near their measured densities. So fast a quench leaves more disorder than a real glass has, and the composition may really crystallise or unmix.", "cells": 6, "density": {"method": "The volume that VASP's r²SCAN+rVV10 gave after the learned potential's quench.", "known_error": "It was about 4% under the measured density in 32 chalcogenide glasses and films.", "g_per_cm3": 3.62}, "thermal_conductivity": {"method": "Calculated by the harmonic theory of Allen and Feldman, in r²SCAN+rVV10 without spin, by our plane-wave PAW DFT code. That relaxed each cell's atoms again at its volume, to 0.003 eV/Å, and found its force constants by perturbation theory, at 300 eV and Γ. They were interpolated to 4×4×4 wavevectors, with the long-ranged forces of the Born charges. Those forces are left out in cell 5, where the filled and empty levels at that k-point, which may be a defect's, lie within 0.5 eV, and the levels there are smeared by 0.05 eV. A mode's diffusivity sums its couplings to the others by the heat flux, and we gave that sum's delta function a Gaussian's standard deviation of 0.41 to 0.45 meV, which is four spacings of the lower half of the modes. The modes have Bose–Einstein statistics, and the structure is frozen at every temperature. Anharmonicity, the long free paths of sound waves, any electrons' heat and a film's interfaces are left out.", "known_error": "It usually reads low, and it failed its check on changes. For about 35 chalcogenide glasses and films at room temperature, it gave a median of about 0.75 of the measured value, and 0.6 to 1.15 for eight in ten. Most bulk selenides read about 0.7, as did Ge₂Sb₂Te₅, the best-measured film, while one laboratory's films and two Te-rich glasses mostly read high. It followed the changes among bulk Ge–Ga–Se glasses, but among like tellurides it did worse than assuming none. Other temperatures are unchecked, and many such glasses soften or crystallise below 600 K.", "numerical_tests": "In tests on about ten chalcogenide cells, another k-point moved the value at 300 K by up to 4%, and the recommended 500 eV by about 1% at most. Leaving out the Born charges' forces lowered it by 2 to 6%. VASP's force constants, with our own sum, gave 7% more in one cell. Twice the atoms moved GeSe₂'s by −1 ± 3%.", "cautions": ["Some of these results are doubtful; see the notes after them."], "at_300_k_w_per_m_k": 0.133, "its_standard_error_over_the_cells": 0.003, "by_cell_at_300_k_w_per_m_k": {"1": 0.13, "2": 0.129, "3": 0.126, "4": 0.131, "5": 0.149, "6": 0.13}, "thermal_diffusivity_at_300_k_mm2_per_s": 0.101, "by_temperature_w_per_m_k": {"100 K": 0.123, "150 K": 0.128, "200 K": 0.131, "250 K": 0.132, "300 K": 0.133, "400 K": 0.133, "500 K": 0.134, "600 K": 0.134}, "notes_on_the_results": {"cautions": ["In cells 2, 4 and 6, some interpolated modes away from Γ are imaginary, and are left out."]}}, "minimum_thermal_conductivity": {"method": "Cahill and Pohl's formula, for comparison, with the speeds of sound from Voigt's averages of VASP's r²SCAN+rVV10 elastic constants. For those a learned potential proposed how the ions follow a strain.", "known_error": "It reads high. For about 35 chalcogenides, the value at 300 K was a median 1.3 times the measured one, and 1.1 to 2.1 for eight in ten. Such cells' Young's moduli average about 14% under the measured ones, so the speeds are probably a little low.", "longitudinal_and_transverse_speeds_km_per_s": [2.09, 1.08], "at_300_k_w_per_m_k": 0.25, "at_high_temperature_w_per_m_k": 0.25}, "thermodynamics": {"method": "Our harmonic sums over the same r²SCAN+rVV10 modes of our DFT code, at constant volume.", "known_error": "They weren't checked against measurements. They leave out anharmonicity, expansion, the glass transition and the configurational entropy.", "heat_capacity_j_per_g_k": {"100 K": 0.254, "150 K": 0.307, "200 K": 0.336, "250 K": 0.353, "300 K": 0.363, "400 K": 0.374, "500 K": 0.38, "600 K": 0.383}, "vibrational_entropy_at_300_k_j_per_k_and_mole_of_atoms": 40.3, "zero_point_energy_mev_per_atom": 30.4}, "vibrations": {"method": "Our sums over the same harmonic r²SCAN+rVV10 modes and Allen–Feldman diffusivities of our DFT code, with the cells pooled. A participation ratio is 1 where all atoms share a mode's energy equally.", "known_error": "They weren't checked against measurements. In four cells of various glasses, VASP's wavenumbers agreed within about 5 cm⁻¹ (root mean square). So small a cell describes the lowest band poorly, and overstates a localised mode's participation ratio.", "columns": ["per cent of the modes", "their mean diffusivity in mm²/s", "per cent of the conductivity at 300 K", "their mean participation ratio at Γ", "per cent of the infrared intensity at Γ, by the Born charges of cells 1, 2, 3, 4 and 6"], "by_wavenumber_per_cm": {"0 to 50": [18.7, 0.269, 53.6, 0.44, 1.6], "50 to 100": [22.6, 0.14, 33.5, 0.41, 5.5], "100 to 150": [14.4, 0.057, 8.6, 0.26, 5.9], "150 to 200": [7.8, 0.016, 1.3, 0.09, 6.1], "200 to 250": [11.3, 0.013, 1.4, 0.09, 27.8], "250 to 300": [8.0, 0.009, 0.6, 0.07, 13.1], "300 to 350": [8.1, 0.009, 0.6, 0.05, 24.1], "350 to 400": [6.8, 0.006, 0.3, 0.04, 13.3], "400 to 450": [0.7, 0.0, 0.0, 0.02, 0.4], "450 to 500": [1.6, 0.0, 0.0, 0.02, 1.9], "500 to 550": [0.2, 0.0, 0.0, 0.02, 0.3]}}, "dielectric_response": {"method": "Perturbation theory in r²SCAN+rVV10 by our DFT code, on one shifted k-point, with the ions' part from the harmonic modes at Γ. One soft mode can dominate that part in a cell, so these are medians over cells 1, 2, 3, 4 and 6.", "known_error": "These weren't checked against measurements, and defect levels in a quenched cell's gap can inflate them. In 99 chalcogenide cells the electronic constant was a median 6% above that of a method in VASP, and the static one 9%.", "electronic_dielectric_constant": 6.66, "static_dielectric_constant": 8.13, "mean_born_charges_e": {"As": 1.64, "S": -0.44, "Se": -0.14}}, "run_times": ["r²SCAN+rVV10 relaxation, perturbation theory with a field and Allen–Feldman sums in our DFT code, 5 runs (96 to 104 atoms): 832 to 1,135 s each on 16 vCPUs (AMD EPYC).", "r²SCAN+rVV10 relaxation, perturbation theory and Allen–Feldman sums in our DFT code (96 atoms): 786 s on 16 vCPUs (AMD EPYC)."]}